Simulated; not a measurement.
{"formula": "RbHf2Br9", "space_group": "P2/c", "property": "large polarons", "method": {"name": "r²SCAN+rVV10, by Fröhlich's model and Feynman's solution of it, from the band masses, the Born charges and the vibrations at Γ, with the response to a field in r²SCAN", "program": "dft", "known_error": "In our tests on six simple semiconductors and halides, the electrons' coupling lay within 20% of the value that follows from measurements in five (listed by Devreese, arXiv:cond-mat/0004497) and was half of it in CuCl (whose measured phonon we took from memory), and holes, edges of d or f bands and compounds of Pb, Bi or Po weren't tested."}, "notes": ["Spin–orbit coupling is left out. Where an edge is made of the levels of Hf or Br, other than s levels, it can change that carrier's mass severalfold, and the other values change with the mass.", "Masses are in electron masses, at the polar phonons' energy from each band edge, and α is the Fröhlich coupling. The model leaves out short-range forces, which can trap a carrier whatever its α.", "Here k is in the reciprocal vectors of the cell that is given.", "The remaining notes are on the crystal's structure and ground state.", "The gap of a halide in r²SCAN+rVV10 is typically 25 to 35% too narrow, by our tests."], "caution": "Some of these results are doubtful; see the notes after them.", "values": {"electron_frohlich_coupling": null, "electron_polaron_binding_meV": null, "electron_polaron_mass_m_e": null, "hole_frohlich_coupling": null, "hole_polaron_binding_meV": null, "hole_polaron_mass_m_e": null, "mean_longitudinal_polar_phonon_meV": null}, "structure": {"cell": {"a": 9.884, "b": 6.639, "c": 12.816, "beta": 112.66}, "sites": [["Rb", "2e", 0, 0.0885, 0.25], ["Hf", "4g", 0.3222, 0.2433, 0.6315], ["Br", "2f", 0.5, 0.4535, 0.25], ["Br", "4g", 0.1034, 0.3977, 0.6552], ["Br", "4g", 0.2001, 0.0884, 0.0548], ["Br", "4g", 0.2904, 0.4007, 0.4469], ["Br", "4g", 0.4124, 0.0873, 0.8464]], "relaxed_in": "r²SCAN+rVV10", "starting_structure": "a calculated one from the Materials Project"}, "ground_state": {"method": "r²SCAN+rVV10", "program": "dft", "energy_above_hull_meV_per_atom": 3, "magnetic_order": "none"}, "notes_on_the_results": {"notes": ["A polar vibration is so soft that the coupling depends on small errors in the forces. The lowest polar one lies at 26 cm⁻¹, and its kinetic energy is 67% Br and 25% Hf. Adding (2.5 meV)² to the square of each vibration's energy changes the coupling by more than our limit of 8%.", "ε∞ is 3.54 and ε₀ is 7.02, and 1/ε∞ − 1/ε₀, as a mean over directions, is 0.138. The longitudinal polar modes that screen most lie between 6 and 31 meV. One mean stands for them only roughly. Of all this, only ε∞ counts as a value.", "Electrons, at the zone-boundary point k = (0.5, 0, 0): the conductivity mass is 2.5, and α uses ⟨√m⟩² = 3.0. Summed over the polar modes, α is 7.70, and with a mean phonon of 14 meV the length √(ħ/2mω) is 9.4 Å. The polaron is bound by 131 meV, and its mass is 280. With the band's anisotropy, the coupling is taken to add to the polaron's mass as α = 9.95 would in a round band. By direction and band, the masses run from about 1.3 to 9.3 or more, so one mass stands for them only roughly. The polaron's binding and mass are unsure, since so strongly coupled a carrier may well trap itself and hop, which a large polaron's model doesn't describe. None of these numbers for the electrons counts as a value, since they rest on that soft vibration.", "Holes, at a point near k = (0, 0.42, 0): the conductivity mass is 3.2, and α uses ⟨√m⟩² = 3.6. Summed over the polar modes, α is 8.60, and with a mean phonon of 14 meV the length √(ħ/2mω) is 8.6 Å. The polaron is bound by 154 meV, and its mass is 370. With the band's anisotropy, the coupling is taken to add to the polaron's mass as α = 10.03 would in a round band. By direction and band, the masses run from about 1.8 to 7.5 or more, so one mass stands for them only roughly. The polaron's binding and mass are unsure, since so strongly coupled a carrier may well trap itself and hop, which a large polaron's model doesn't describe. None of these numbers for the holes counts as a value, since they rest on that soft vibration."]}, "run_times": {"this_property": ["r²SCAN+rVV10 finite-difference Γ-point phonons with their ground state (24 atoms, 12 k-points): 5.6 min on 16 vCPUs (Intel Xeon).", "r²SCAN DFPT permittivity and Born charges with their ground state (24 atoms, 12 k-points, further k-points of its own for the field's response): 36 s on 16 vCPUs (AMD EPYC).", "r²SCAN+rVV10 single point with band energies, 2 runs (24 atoms, 12 k-points): 52 s (bands at 197 k-points) and 86 s (bands at 105 k-points) on 16 vCPUs (Intel Xeon).", "r²SCAN+rVV10 single point with band energies (24 atoms, 12 k-points, bands at 1 k-point): 9 s on 4 vCPUs (AMD EPYC).", "Together these used 2.3 vCPU-hours."]}}